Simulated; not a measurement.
{"formula": "Sc2VCo3", "space_group": "R-3m", "property": "electric field gradients and quadrupole couplings", "method": {"name": "r²SCAN", "program": "dft", "known_error": "In our tests on 74 crystals, 83 quadrupole couplings of various elements lay typically 10% from the measured ones, and within 25% four times in five, though small ones can be far off."}, "notes": ["The gradients are for atoms at rest. Vzz is the tensor's principal value of largest size. A coupling is the size of eQVzz/h, for the isotope's tabulated quadrupole moment Q (Stone, IAEA, INDC(NDS)-0833, 2021).", "The remaining notes are on the crystal's structure and ground state.", "r²SCAN puts the magnetic metals Cr, Fe and Co too low in energy beside many of their compounds, so one that has been made can seem unstable, most of all where that element is among its competing phases."], "caution": "Some of these results are doubtful; see the notes after them.", "structure": {"cell": {"a": 5.08, "c": 11.064}, "sites": [["Sc", "6c", 0, 0, 0.3719], ["V", "3a", 0, 0, 0], ["Co", "9d", 0.5, 0, 0.5]], "relaxed_in": "r²SCAN", "starting_structure": "a calculated one, made by putting other elements into a structure from the Materials Project or the Crystallography Open Database and relaxing it with the learned potential PET-OMat"}, "values": {"sites": {"Sc": {"Vzz_1e21_V_per_m2": 1.91, "asymmetry": 0.0, "isotope": "45Sc", "quadrupole_coupling_size_MHz": 10.2, "highest_NQR_line_MHz": 2.18}, "V": {"Vzz_1e21_V_per_m2": -1.57, "asymmetry": 0.0, "Vzz_axis": "along c", "isotope": "51V", "quadrupole_coupling_size_MHz": 1.97, "highest_NQR_line_MHz": 0.423}, "Co": {"Vzz_1e21_V_per_m2": 5.08, "asymmetry": 0.19, "isotope": "59Co", "quadrupole_coupling_size_MHz": 51.6, "highest_NQR_line_MHz": 11.0}}}, "ground_state": {"method": "r²SCAN", "program": "dft", "energy_above_hull_meV_per_atom": 43, "magnetic_order": "none"}, "notes_on_the_results": {"notes": ["By Löwdin's projections, V's d orbitals hold 4.08 electrons, and dxy + dx²−y² − (dxz + dyz)/2 − dz² is 0.00, with z along the axis of Vzz. These counts move charge from anions to cations, so they compare only between sites with like neighbours, and to about 0.03 electron. A positive imbalance makes Vzz more positive, but uneven p orbitals, which aren't counted, often outweigh it.", "At Sc and Co, a coarser mesh of k-points may change the gradient by up to a quarter, or by 0.04 × 10²¹ V/m² where it is small."]}, "run_times": {"this_property": ["r²SCAN single point with electric field gradients (6 atoms, 17×17×17 k-mesh): 14 s on 16 vCPUs (AMD EPYC).", "r²SCAN single point with electric field gradients (6 atoms, 2,646 k-points): 26 s on 4 vCPUs (AMD EPYC).", "r²SCAN single point (6 atoms, 11×11×11 k-mesh): 17 s on 4 vCPUs (AMD EPYC).", "Together these used 6.6 vCPU-minutes."]}}